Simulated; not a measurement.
{"formula": "RbInS2", "space_group": "C2/c", "property": "a calculation that gave no result", "of": "a U for most anions' p and metals' d shells, and the gap", "method": {"name": "ACBN0, starting from the crystal as relaxed in r²SCAN+rVV10", "program": "Octopus 16.4", "in_general": "ACBN0 gives most anions' p shells and most metals' filled or filling d shells a U, from their Hartree–Fock energy, self-consistently in PBEsol without spin–orbit coupling. Its orbitals aren't orthogonalised, which can change gaps by 1 eV. A magnet starts from its ground state's order, and its orbitals' states aren't searched. On 67 crystals, four magnetic, our tests missed measured gaps by 0.5 eV on average, and by up to 2.4. Our own scripts read the gaps from them."}, "notes": ["Its times may leave out other runs that it had begun."], "structure": {"cell": {"a": 11.079, "b": 11.079, "c": 15.595, "beta": 100.26}, "sites": [["Rb", "8f", 0.035, 0.1876, 0.3874], ["Rb", "8f", 0.2156, 0.4384, 0.1133], ["In", "8f", 0.1017, 0.1882, 0.6594], ["In", "8f", 0.1469, 0.4367, 0.8408], ["S", "4e", 0, 0.428, 0.25], ["S", "4e", 0, 0.9471, 0.25], ["S", "8f", 0.0467, 0.3129, 0.9391], ["S", "8f", 0.2031, 0.0627, 0.5623], ["S", "8f", 0.2404, 0.1878, 0.2495]], "relaxed_in": "r²SCAN+rVV10", "starting_structure": "a measured one from the Crystallography Open Database"}, "notes_on_the_results": {"notes": ["The calculation was stopped at our limit on time or memory, which doesn't show that ACBN0 fails here."]}, "run_times": {"this_calculation": ["Octopus, PBEsol ACBN0 self-consistent DFT+U ground state, unfinished (32 atoms, 2×2×2 k-mesh, 46×66×92 real-space grid): 5.8 h on 32 vCPUs (Intel Xeon)."]}}